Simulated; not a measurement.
{"formula": "GdPS4", "space_group": "I4_1/acd", "property": "refractive index and optical absorption", "method": {"name": "r²SCAN by independent particles, moved to HSE06's gap, without excitons, local fields, phonons or spin–orbit coupling", "program": "dft", "known_error": "We have no test on magnets, and in our tests on 54 other crystals with direct gaps over 1.2 eV, it missed the refractive index measured below the gap by 3% on average."}, "notes": ["In a magnet one shift for all transitions is crude, and those within an ion's own shell, which colour many such crystals, are missing. r²SCAN misplaces the f levels of Gd, so the transitions from or to them are unreliable.", "The onsets share the error of HSE06's gap. In our tests on 150 semiconductors to which it gave 1 to 4 eV, HSE06 missed the measured gap by 0.3 eV on average, and was up to about 1 eV too narrow in ionic ones.", "Coordinates of k are in the reciprocal axes of the conventional cell.", "The remaining notes are on the crystal's structure and ground state.", "The gap in r²SCAN is typically 20 to 30% too narrow, by our tests.", "r²SCAN can choose the wrong magnetic order, or give one to a crystal that really has none."], "caution": "The crystal's structure or ground state is in some doubt; see the notes after the results.", "values": {"refractive_index_at_long_wavelengths": 2.34, "electronic_permittivity": 5.5, "refractive_index_at_589_nm": 2.45, "refractive_index_at_589_nm_by_polarisation": {"across c": 2.43, "along c": 2.49}, "birefringence_at_long_wavelengths": 0.049, "birefringence_at_589_nm": 0.057, "abbe_number": 17, "onset_of_direct_absorption_at_1_per_μm_eV": 3.36, "onset_above_band_gap_eV": 0.07, "onset_of_direct_absorption_at_10_per_μm_eV": 3.92, "direct_absorption_at_589_nm_per_μm": 0, "efficiency_of_an_ideal_solar_cell_0.5_μm_thick_by_direct_absorption_percent": 1.9}, "structure": {"origin_choice": 2, "cell": {"a": 10.809, "c": 19.174}, "sites": [["Gd", "8a", 0, 0.25, 0.375], ["Gd", "8b", 0, 0.25, 0.125], ["P", "16e", 0.0375, 0, 0.25], ["S", "32g", 0.0664, 0.0035, 0.8385], ["S", "32g", 0.0896, 0.1133, 0.0029]], "relaxed_in": "r²SCAN", "starting_structure": "a measured one from the Crystallography Open Database"}, "ground_state": {"method": "r²SCAN", "program": "dft", "energy_above_hull_meV_per_atom": 0, "magnetic_order": "antiferromagnetic", "kind_of_order_is_decided_in_this_method": false}, "notes_on_the_results": {"notes": ["Every transition is moved up by 0.79 eV, which makes the least direct gap 3.30 eV, as in HSE06. That is also its band gap, to within 0.02 eV.", "The transition across r²SCAN's least direct gap, at a point near k = (0.2, 0, 1), is weak: its Kane energy 2|p|²/m is 0.12 eV, as a mean over polarisations (0.05 across c and 0.25 along c). Several states lie at each end, and the Kane energy is summed over those at one end. The first transition at that point whose mean Kane energy is 1 eV or more lies 1.56 eV higher.", "The polarisations' onsets lie close together: their spread, from where one reaches 1 per μm to where all do, is 0.06 eV.", "Up to 10 eV, the mean ε₂, smoothed by 0.1 eV, has peaks of 7.5 at 6.3 eV and 7.5 at 8.0 eV.", "The remaining notes are on the crystal's structure and ground state.", "Learned potentials relaxed some other structures of this formula and put them higher, and DFT didn't calculate them, so one may still be lower.", "The magnetic order is undecided, since the lowest states are too close to rank with confidence.", "The gap depends on the order: in r²SCAN and on the same k-points, another state, with a net moment of 1.8 μB per formula unit, has a gap that is 0.06 eV narrower."]}, "run_times": {"this_property": ["HSE06 single point with band energies (48 atoms, 9 k-points, bands at 5 k-points, spin-polarised): 2.2 min on 32 vCPUs (AMD EPYC).", "r²SCAN single point with independent-particle optics (48 atoms, 32 k-points, 490 bands, k·p interpolation between the k-points, spin-polarised): 4.7 min on 16 vCPUs (AMD EPYC).", "r²SCAN single point with independent-particle optics (48 atoms, 32 k-points, 1 k-point for the optics, 188 empty bands, spin-polarised): 5.4 min on 16 vCPUs (AMD EPYC).", "Together these used 3.9 vCPU-hours."]}}